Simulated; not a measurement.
{"formula": "TiNbN2", "space_group": "P4/mmm", "property": "pair of antisites", "of": {"defect": "Nb and Ti on each other's sites", "charge": 0}, "method": {"name": "r²SCAN supercell, relaxed in a fixed cell", "program": "dft", "known_error": "It wasn't checked against measurement; in seven tests a larger cell changed it by up to 0.34 eV, and may change it by more where the two atoms aren't neighbours or leave their sites."}, "notes": ["Two nearby atoms of unlike elements, from among Nb and Ti, were exchanged in a supercell of 72 atoms that repeats every 9.7 Å, and all atoms were relaxed in the fixed cell."], "caution": "The crystal's structure or ground state is in some doubt; see the notes after the results.", "structure": {"cell": {"a": 3.066, "c": 4.324}, "sites": [["Ti", "1a", 0, 0, 0], ["Nb", "1d", 0.5, 0.5, 0.5], ["N", "1b", 0, 0, 0.5], ["N", "1c", 0.5, 0.5, 0]], "relaxed_in": "r²SCAN", "starting_structure": "an ordered model of a disordered alloy, made by putting other elements into a structure from the Materials Project or the Crystallography Open Database and relaxing it with the learned potential PET-OMat"}, "values": {"energy_to_exchange_two_nearby_atoms_eV": -0.31}, "ground_state": {"method": "r²SCAN", "program": "dft", "energy_above_hull_meV_per_atom": 119, "magnetic_order": "none"}, "notes_on_the_results": {"notes": ["The pair is Nb–Ti (3.06 Å), whose exchange takes −0.31 eV. Since that is below zero, the crystal is lower with some atoms exchanged than in this order.", "The mean distance to the atoms that were nearest to each site goes from 2.17 to 2.11 Å with Ti on Nb's site (6 N) and from 2.17 to 2.23 Å with Nb on Ti's site (6 N).", "The final run's finer k-points raised the swap's energy by 0.14 eV, which is included. The swap is set against the supercell relaxed without it, which lies 0.10 eV under the undistorted crystal. A learned potential (PET-OMat) finds the crystal itself ready to distort, as DFT does, so DFT started from the undistorted crystal. Other minima weren't looked for, and one may be lower.", "The remaining notes are on the crystal's structure and ground state.", "Another structure of this formula, one from the Materials Project in space group R-3m, lies 20 meV per atom below the crystal."]}, "run_times": {"this_property": ["The learned potential PET-OMat, relaxations of a supercell with an antisite pair (72 atoms, 1 defect position): 24 s on 16 vCPUs (AMD EPYC).", "r²SCAN relaxation in a fixed cell, 2 runs (72 atoms, 3×3×3 k-mesh): 2.7 min (10 steps) and 3.1 min (11 steps) on 16 vCPUs (AMD EPYC).", "r²SCAN single point, 4 runs (72 atoms): from 1.8 min (3×3×3 k-mesh, spin-polarised) to 5.7 min (6×6×6 k-mesh) on 16 vCPUs (AMD EPYC), summing to 15 min.", "r²SCAN single point, 2 runs (4 atoms): 9 s (486 k-points) and 26 s (3,888 k-points) on 4 vCPUs.", "Together these used 5.6 vCPU-hours.", "Its runs, timed or not, include those on the perfect crystal."]}}